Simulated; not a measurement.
{"material": "amorphous Al₀.₈Si₀.₂O₁.₆ on Si₃Ge", "family": "amorphous insulators on silicon, germanium and other cubic channels", "design": {"channel": "Si3Ge", "host": "Al", "guest": "Si", "share": 0.2, "nitrogen": 0}, "what": "one cell of amorphous Al₀.₈Si₀.₂O₁.₆", "formula": "Al36O72Si9", "method": "Quenched from the melt with the learned potential PET-MAD, which also gave the vibrations, and relaxed with its cell in r²SCAN (our DFT code). The gap with vibrations is from one snapshot, so its difference from the gap at rest is noisy. A gap is at Γ. It passes over one filled level for every 20 anions, and up to as many empty ones that are spread over fewer than ten atoms. Our DFT code is version 0.2.0, and VASP is version 6.6.1, in our patched build r10. PET-MAD gives forces in two ways, as the gradient of its energy and by a quicker direct prediction, which needn't agree with it. This cell was quenched with the gradient, and the glasses in the method's own check against measurements with the direct forces. The optical permittivity is from r²SCAN in VASP.", "check_against_measurements": {"summary": "This method failed its check, against internal photoemission from one group on 12 channels and photoemission from seven groups on silicon. Between channels, a change in the insulator's conduction edge over the channel's valence edge was 0.68 eV off (root mean square), where 0.5 was allowed and predicting no change gives 0.70. A change of insulator was 0.69 eV off for electrons, against 0.64, and 0.87 for holes, against 0.92. Without silica, both were about twice as far off as predicting no change. Against internal photoemission, the conduction edges of insulators other than silica lay 0.5 eV too low on silicon, on average, and 0.5 eV too high on germanium. Barriers for holes were 0.7 eV too high on average, and Al₂O₃'s and HfO₂'s on silicon 0.9 to 2.3 eV too high. Nine of the alloy channels weren't compared, SiGe among them. The channel's gap, which the barrier for electrons subtracts, is unchecked, as are the density, the permittivity and the bonds.", "properties": {}}, "caveats": ["By our own rule, a cell is partly crystallised if its cations' strongest Bragg peak is over half a perfect crystal's. Glassy ones have 0.15 to 0.4 of it, and some lie between.", "The hybrid's gaps of these glasses can miss those of real films by about 2 eV either way. Silica's is 9.9 eV against a measured 8.9 (Afanas'ev and Stesmans, 2000)."], "quench_ps": 13.8, "partly_crystallised": false, "density_g_cm3": 2.683, "optical_permittivity_zz": 2.466, "gap_ev": {"r2scan": 4.769, "hse06": 5.86, "dielectric_dependent_pbe0": 8.199, "dielectric_dependent_pbe0_with_vibrations": 7.726}, "cations": {"Al": {"anions_around": 4.417, "median_bond_angstrom": 1.802}, "Si": {"anions_around": 4.0, "median_bond_angstrom": 1.614}}, "largest_force_left_ev_angstrom": 0.023, "structure_from_learned_potential": {"lattice_angstrom": [[11.388, 0.0, 0.0], [0.0, 11.388, 0.0], [0.0, 0.0, 11.388]], "sites_fractional": [["O", 0.7431, 0.3702, 0.2576], ["O", 0.0719, 0.0693, 0.8884], ["O", 0.384, 0.3458, 0.5383], ["O", 0.8307, 0.145, 0.9324], ["O", 0.6553, 0.1804, 0.3728], ["O", 0.3395, 0.4515, 0.0197], ["O", 0.3243, 0.0705, 0.8944], ["Al", 0.5442, 0.6546, 0.5366], ["O", 0.343, 0.4668, 0.2758], ["O", 0.838, 0.6772, 0.3761], ["O", 0.4765, 0.9424, 0.0156], ["O", 0.6667, 0.9532, 0.7249], ["O", 0.9395, 0.3859, 0.9306], ["O", 0.5218, 0.5214, 0.6128], ["Al", 0.7964, 0.5754, 0.6779], ["O", 0.6831, 0.6117, 0.2288], ["Al", 0.0562, 0.7221, 0.6546], ["Al", 0.2898, 0.1517, 0.3098], ["O", 0.2173, 0.6757, 0.6236], ["Si", 0.7028, 0.3117, 0.3747], ["O", 0.0858, 0.8787, 0.6921], ["Al", 0.9384, 0.3918, 0.5243], ["Si", 0.5112, 0.3993, 0.5472], ["Al", 0.8478, 0.8381, 0.0041], ["Al", 0.7602, 0.2841, 0.6436], ["O", 0.4823, 0.389, 0.868], ["Al", 0.0125, 0.9422, 0.815], ["O", 0.9352, 0.0517, 0.5675], ["O", 0.6248, 0.5326, 0.0105], ["Al", 0.7313, 0.0229, 0.8639], ["Al", 0.9505, 0.8963, 0.2026], ["Al", 0.2554, 0.4834, 0.1454], ["O", 0.0328, 0.2703, 0.529], ["O", 0.2545, 0.7595, 0.3794], ["Si", 0.0074, 0.1659, 0.6188], ["Si", 0.5521, 0.1081, 0.3067], ["Al", 0.494, 0.4496, 0.0144], ["O", 0.901, 0.941, 0.3321], ["O", 0.7176, 0.9268, 0.9847], ["O", 0.5429, 0.3969, 0.1532], ["Al", 0.9696, 0.6783, 0.8795], ["O", 0.9198, 0.2256, 0.7169], ["Al", 0.1894, 0.8908, 0.3255], ["O", 0.5646, 0.0932, 0.8552], ["O", 0.5674, 0.7275, 0.8501], ["Al", 0.3133, 0.3746, 0.8668], ["O", 0.4465, 0.1086, 0.6226], ["O", 0.8119, 0.6971, 0.9317], ["O", 0.7042, 0.6554, 0.5807], ["Al", 0.6743, 0.6358, 0.9038], ["Al", 0.3304, 0.2219, 0.6082], ["Al", 0.8459, 0.6397, 0.2213], ["Al", 0.3228, 0.7464, 0.5272], ["O", 0.4638, 0.7535, 0.6294], ["O", 0.0063, 0.6194, 0.2586], ["O", 0.6357, 0.8304, 0.1918], ["O", 0.5997, 0.3271, 0.6342], ["Al", 0.6081, 0.4059, 0.777], ["O", 0.2076, 0.2704, 0.9573], ["O", 0.2325, 0.2438, 0.1998], ["Al", 0.9527, 0.9173, 0.4697], ["Al", 0.2063, 0.1501, 0.8477], ["O", 0.0097, 0.5133, 0.4818], ["O", 0.0289, 0.1982, 0.0937], ["O", 0.1097, 0.6662, 0.8021], ["O", 0.5952, 0.0693, 0.1815], ["Al", 0.3398, 0.6395, 0.3079], ["Al", 0.4618, 0.3682, 0.2816], ["O", 0.9226, 0.9728, 0.0749], ["O", 0.983, 0.8299, 0.9145], ["O", 0.6066, 0.7415, 0.4061], ["O", 0.0106, 0.7579, 0.5081], ["O", 0.262, 0.4917, 0.7848], ["Si", 0.1466, 0.2711, 0.0912], ["O", 0.408, 0.6341, 0.4532], ["Al", 0.975, 0.4733, 0.0482], ["O", 0.2313, 0.6304, 0.1793], ["Al", 0.1657, 0.9673, 0.5893], ["O", 0.3426, 0.7067, 0.8184], ["O", 0.8679, 0.9815, 0.7809], ["Si", 0.4609, 0.7747, 0.774], ["O", 0.6934, 0.5358, 0.7877], ["O", 0.7235, 0.306, 0.8017], ["O", 0.0333, 0.6176, 0.0179], ["Si", 0.5902, 0.7191, 0.2607], ["O", 0.9184, 0.6626, 0.7214], ["Al", 0.6039, 0.9428, 0.0966], ["O", 0.1069, 0.9515, 0.4483], ["O", 0.5042, 0.0111, 0.3975], ["Al", 0.7493, 0.7551, 0.4719], ["O", 0.4395, 0.9139, 0.7866], ["Al", 0.3936, 0.0247, 0.4983], ["O", 0.1147, 0.4136, 0.1128], ["O", 0.7986, 0.3164, 0.4789], ["O", 0.2786, 0.0048, 0.2862], ["O", 0.7133, 0.1341, 0.6287], ["O", 0.809, 0.8796, 0.5358], ["O", 0.8445, 0.4319, 0.6439], ["Al", 0.9852, 0.6405, 0.4106], ["Al", 0.8623, 0.2792, 0.8585], ["Al", 0.7951, 0.9947, 0.6399], ["Al", 0.0911, 0.6893, 0.1511], ["O", 0.2844, 0.257, 0.7538], ["Al", 0.5795, 0.0785, 0.6959], ["O", 0.8454, 0.5127, 0.1232], ["O", 0.5698, 0.39, 0.4088], ["Si", 0.2407, 0.6268, 0.7627], ["O", 0.135, 0.1059, 0.6653], ["O", 0.876, 0.7713, 0.1437], ["O", 0.2875, 0.1425, 0.4738], ["Si", 0.4481, 0.0066, 0.8962], ["Al", 0.9617, 0.0988, 0.0036], ["O", 0.0976, 0.8387, 0.2059], ["O", 0.4409, 0.2111, 0.2956], ["Al", 0.6915, 0.4741, 0.1515], ["O", 0.3079, 0.9091, 0.5575], ["O", 0.462, 0.6786, 0.2257]]}, "structure_after_r2scan": {"lattice_angstrom": [[11.275, -0.023, -0.021], [-0.023, 11.563, -0.073], [-0.021, -0.073, 11.282]], "sites_fractional": [["O", 0.7467, 0.3756, 0.2569], ["O", 0.0688, 0.0694, 0.8904], ["O", 0.3836, 0.3443, 0.5359], ["O", 0.8259, 0.143, 0.9347], ["O", 0.6601, 0.1843, 0.3668], ["O", 0.3366, 0.4498, 0.0183], ["O", 0.3209, 0.0715, 0.8905], ["Al", 0.5446, 0.6524, 0.5366], ["O", 0.3436, 0.4645, 0.2758], ["O", 0.8388, 0.6801, 0.376], ["O", 0.4705, 0.9435, 0.0177], ["O", 0.6621, 0.9577, 0.721], ["O", 0.9399, 0.3814, 0.9338], ["O", 0.5216, 0.5207, 0.61], ["Al", 0.7982, 0.5734, 0.6776], ["O", 0.683, 0.6135, 0.2277], ["Al", 0.0584, 0.7246, 0.6566], ["Al", 0.29, 0.1496, 0.3068], ["O", 0.2196, 0.6778, 0.624], ["Si", 0.7066, 0.314, 0.3723], ["O", 0.087, 0.8798, 0.6944], ["Al", 0.9425, 0.3916, 0.5266], ["Si", 0.5114, 0.3992, 0.545], ["Al", 0.8459, 0.837, 0.0031], ["Al", 0.7619, 0.2849, 0.6439], ["O", 0.4799, 0.3886, 0.865], ["Al", 0.011, 0.9418, 0.8175], ["O", 0.9357, 0.0524, 0.5676], ["O", 0.6217, 0.5331, 0.0095], ["Al", 0.7284, 0.0207, 0.8649], ["Al", 0.9518, 0.8956, 0.2022], ["Al", 0.2542, 0.4822, 0.1465], ["O", 0.0359, 0.2704, 0.533], ["O", 0.2577, 0.7619, 0.379], ["Si", 0.0081, 0.1658, 0.62], ["Si", 0.5549, 0.1099, 0.3045], ["Al", 0.4922, 0.4475, 0.0128], ["O", 0.9019, 0.9422, 0.3319], ["O", 0.715, 0.9238, 0.9836], ["O", 0.5436, 0.3951, 0.1509], ["Al", 0.9709, 0.6789, 0.8807], ["O", 0.9199, 0.2249, 0.7194], ["Al", 0.1924, 0.8904, 0.3258], ["O", 0.5622, 0.0907, 0.8582], ["O", 0.5735, 0.7319, 0.8501], ["Al", 0.3085, 0.3755, 0.8643], ["O", 0.4443, 0.1119, 0.6238], ["O", 0.8124, 0.6956, 0.9323], ["O", 0.7061, 0.6537, 0.5805], ["Al", 0.6737, 0.6348, 0.9041], ["Al", 0.3286, 0.2235, 0.6062], ["Al", 0.8466, 0.6421, 0.2198], ["Al", 0.3257, 0.7488, 0.5275], ["O", 0.4658, 0.753, 0.6298], ["O", 0.0075, 0.6207, 0.2588], ["O", 0.6329, 0.8296, 0.1912], ["O", 0.601, 0.3292, 0.6324], ["Al", 0.6087, 0.406, 0.777], ["O", 0.2023, 0.2704, 0.9561], ["O", 0.2314, 0.2412, 0.1989], ["Al", 0.9534, 0.9169, 0.4701], ["Al", 0.2027, 0.1512, 0.8448], ["O", 0.0082, 0.5139, 0.4818], ["O", 0.0237, 0.1989, 0.0972], ["O", 0.1133, 0.671, 0.8049], ["O", 0.5983, 0.0675, 0.1793], ["Al", 0.3396, 0.6391, 0.308], ["Al", 0.4611, 0.3654, 0.2792], ["O", 0.9224, 0.9714, 0.0749], ["O", 0.982, 0.8291, 0.9139], ["O", 0.606, 0.7417, 0.4068], ["O", 0.0122, 0.7582, 0.5092], ["O", 0.2564, 0.4914, 0.7826], ["Si", 0.1427, 0.2712, 0.0915], ["O", 0.4071, 0.6336, 0.4532], ["Al", 0.9753, 0.4739, 0.0482], ["O", 0.2321, 0.6275, 0.1802], ["Al", 0.1677, 0.9666, 0.5926], ["O", 0.3489, 0.6995, 0.8212], ["O", 0.8657, 0.9804, 0.7815], ["Si", 0.4629, 0.7742, 0.7758], ["O", 0.6925, 0.5354, 0.7866], ["O", 0.723, 0.3072, 0.8038], ["O", 0.035, 0.6158, 0.0176], ["Si", 0.5895, 0.7192, 0.2599], ["O", 0.9206, 0.661, 0.7213], ["Al", 0.6012, 0.9402, 0.0965], ["O", 0.1088, 0.9501, 0.4499], ["O", 0.5085, 0.0166, 0.3984], ["Al", 0.7497, 0.7551, 0.4744], ["O", 0.4343, 0.9099, 0.789], ["Al", 0.3937, 0.0272, 0.4967], ["O", 0.1128, 0.4121, 0.116], ["O", 0.8025, 0.3159, 0.4785], ["O", 0.281, 0.0037, 0.2857], ["O", 0.7138, 0.1369, 0.6296], ["O", 0.8094, 0.88, 0.537], ["O", 0.8465, 0.4314, 0.6461], ["Al", 0.986, 0.6402, 0.4122], ["Al", 0.8607, 0.2754, 0.8626], ["Al", 0.7935, 0.9973, 0.6389], ["Al", 0.0931, 0.6891, 0.1515], ["O", 0.2815, 0.2591, 0.7525], ["Al", 0.5786, 0.0839, 0.6968], ["O", 0.8451, 0.5161, 0.1212], ["O", 0.571, 0.3887, 0.4065], ["Si", 0.2423, 0.6259, 0.7627], ["O", 0.1362, 0.1052, 0.6676], ["O", 0.8767, 0.7719, 0.1433], ["O", 0.2871, 0.1428, 0.4712], ["Si", 0.4437, 0.0056, 0.8966], ["Al", 0.9581, 0.0978, 0.0069], ["O", 0.0995, 0.8371, 0.2056], ["O", 0.4423, 0.21, 0.2922], ["Al", 0.6915, 0.4761, 0.1509], ["O", 0.311, 0.9111, 0.5572], ["O", 0.461, 0.6767, 0.2236]]}, "run_times": ["r²SCAN and HSE06 on the channel's crystal in our DFT code (8 atoms): 120 s on 16 vCPUs (Intel Xeon).", "melt and quench of the insulator on the channel with PET-MAD, 10 runs (247 atoms): 1,087 to 2,044 s each on 16 vCPUs (AMD EPYC, Intel Xeon).", "r²SCAN relaxation of the stack in our DFT code, 10 runs (247 atoms): 104 to 274 s each on 16 vCPUs (AMD EPYC, Intel Xeon).", "melt, quench and vibrations of the glass with PET-MAD, on its energy's gradient, 6 runs (117 atoms): 5,749 to 5,872 s each on 4 vCPUs (AMD EPYC).", "r²SCAN relaxation of the glass in our DFT code, 6 runs (117 atoms): 71 to 146 s each on 16 vCPUs (AMD EPYC).", "levels of the glass in our DFT code, once with HSE06 and twice with dielectric-dependent PBE0, 6 runs (117 atoms): 137 to 496 s each on 16 vCPUs (AMD EPYC, Intel Xeon)."]}